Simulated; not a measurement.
{"formula": "La2CuAu", "space_group": "P2_1/m", "property": "optical response and colour of a metal", "method": {"name": "r²SCAN", "program": "dft", "known_error": "In our tests on 21 metals, its reflectance near 633 nm missed the measured one by 4 percentage points in the median, but by 19 to 28 in copper, TiN and AuAl₂, and in an earlier test by 38 in VN."}, "notes": ["The spectrum is that of independent particles, without local fields or spin–orbit coupling. The free electrons' damping isn't calculated, but taken as 0.1 eV. The transitions between bands are smeared by 0.1 eV, and their lifetimes, which would smooth peaks and dips, are left out.", "A reflectance is a flat surface's at normal incidence, and the colour is that of its mirror reflection in daylight. They and ε are means over polarisations. The film is free-standing and has that mean ε, and the sunlight is AM1.5G. The sphere is far smaller than the wavelength, and a value for a range is a mean over photon energy. The dip is the lowest clear local minimum from 390 to 750 nm, and its place is only rough.", "r²SCAN puts the filled d bands of Cu and Au too high, so any transitions from them begin too low, in a true metal by some tenths of an eV. r²SCAN misplaces the f levels of La, so the transitions from or to them are unreliable.", "The lowest plasmon is taken as the first energy at which ε₁ rises through zero with an ε₂ under 2, or under 5 if that zero is sharp. The strongest peak of energy loss can lie far higher."], "structure": {"cell": {"a": 6.039, "b": 4.703, "c": 7.924, "beta": 109.48}, "sites": [["La", "2e", 0.2236, 0.25, 0.4332], ["La", "2e", 0.2337, 0.25, 0.9317], ["Cu", "2e", 0.6463, 0.25, 0.2896], ["Au", "2e", 0.6601, 0.25, 0.7872]], "relaxed_in": "r²SCAN", "starting_structure": "a calculated one from the Alexandria database"}, "values": {"unscreened_plasma_energy_of_free_electrons_eV": 3.5, "least_unscreened_plasma_energy_over_polarisations_eV": 3.41, "polarisation_of_plasmon_and_onset": "none, as they are those of the mean ε", "lowest_plasmon_eV": 4.68, "interband_onset_eV": null, "width_of_clear_window_above_plasmon_eV": 0.0, "reflectance_percent": {"450 nm": 41, "550 nm": 59, "633 nm": 64, "650 nm": 64}, "permittivity_at_633_nm": {"ε1": -9.4, "ε2": 12}, "dip_in_reflectance": {"wavelength_nm": 410, "reflectance_percent": 36}, "interband_ε2": {"0.5 eV": 85, "0.75 eV": 51, "1 eV": 38, "1.25 eV": 32, "1.5 eV": 21, "2 eV": 11, "3 eV": 7.3, "5 eV": 5.2}, "plasmonic_quality_−ε1/ε2_at_633_nm": 0.76, "colour_CIELAB": {"L*": 81, "a*": 1, "b*": 17, "C*": 17}, "sunlight_absorbed_by_an_opaque_piece_percent": 37, "daylight_through_a_10_nm_film_percent": 42, "width_of_hyperbolic_range_eV": 0.0, "absorption_of_a_small_sphere_in_water_um2_per_um3": {"400 to 700 nm": 28, "700 to 1350 nm": 5.2}, "mean_interband_ε2_from_800_to_2500_nm": 42}, "ground_state": {"method": "r²SCAN", "program": "dft", "energy_above_hull_meV_per_atom": 18, "magnetic_order": "none"}, "notes_on_the_results": {"notes": ["The free electrons' plasma energy is 3.50 eV (3.6 nearly perpendicular to the bc plane, 3.5 along b and 3.4 at 9° from c). The mean ε₁ first rises through zero at 2.94 eV, but with an ε₂ of 7.1 that is too damped to count as a plasmon. The lowest zero that is sharp, or has little loss, is the plasmon at 4.68 eV.", "Up to 8 eV, the mean ε₂ of the transitions between bands has local peaks of 8.7 at 3.4 eV and 6.4 at 5.4 eV. It is already over 1 at 0.3 eV, the lowest energy that is looked at, so no onset is given. It is over 1 at the plasmon, so no clear window, in which it would stay under 1, opens there.", "At 633 nm, by axis, ε is −13 + 12i at 6° from c, −10 + 14i nearly perpendicular to the bc plane and −4.7 + 10i along b. Depending on the polarisation, the reflectance runs from 54 to 71%, a contrast of 17 points.", "Between 0.5 and 5 eV, a small sphere of it in water absorbs with its most prominent peak at 4.60 eV, where its cross-section for each volume is 80 μm² per μm³ and ε is −2.8 + 4.4i for the polarisation that absorbs most. The sphere's plasmon needs ε₁ near −3.5 and a small ε₂.", "From 2.59 eV to 3.79 eV, ε₁ is negative for one polarisation and positive for another, and that is the widest of several such stretches. But to count as hyperbolic it has to be larger in size than ε₂ in both, and no such range is 0.05 eV wide. Within that stretch it comes nearest at 3.33 eV, where ε is −1.6 + 8.3i nearly perpendicular to the bc plane and 1.8 + 9.3i along b.", "The remaining notes are on the crystal's structure and ground state.", "Another structure of this formula, one from OQMD in space group Pmn2_1, lies 6 meV per atom below the crystal."]}, "run_times": {"this_property": ["r²SCAN single point with independent-particle optics (8 atoms, 294 k-points, 147-point k-mesh for the optics, 168 bands, k·p interpolation between the k-points): 4.5 min on 4 vCPUs (Intel Xeon)."]}}